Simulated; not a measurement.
{"formula": "AgCd2GaTe4", "space_group": "I-42m", "property": "electric field gradients and quadrupole couplings", "method": {"name": "r²SCAN+rVV10", "program": "dft", "known_error": "In our tests on 74 crystals, 83 quadrupole couplings of various elements lay typically 10% from the measured ones, and within 25% four times in five, though small ones can be far off."}, "notes": ["The gradients are for atoms at rest. Vzz is the tensor's principal value of largest size. A coupling is the size of eQVzz/h, for the isotope's tabulated quadrupole moment Q (Stone, IAEA, INDC(NDS)-0833, 2021).", "Spin–orbit coupling is left out, which can move the gradients at and beside Te. In our tests it moved some heavy elements' by next to nothing, and Bi's in Bi₂Se₃ by over half.", "The remaining notes are on the crystal's structure and ground state.", "r²SCAN+rVV10 puts Cu's and Ag's filled d levels too high, so such a compound's gap is typically 0.6 to 1.1 eV too narrow, and can close.", "With spin–orbit coupling a gap in r²SCAN+rVV10 is usually too narrow, so it needn't be nearer the real one than the gap without."], "values": {"sites": {"Ag": {"Vzz_1e21_V_per_m2": 3.57, "asymmetry": 0.0}, "Cd": {"Vzz_1e21_V_per_m2": -0.69, "asymmetry": 0.0}, "Ga": {"Vzz_1e21_V_per_m2": 0.164, "asymmetry": 0.0, "Vzz_axis": "along c", "isotope": "69Ga", "quadrupole_coupling_size_MHz": 0.68, "highest_NQR_line_MHz": 0.34}, "Te": {"Vzz_1e21_V_per_m2": 22.0, "asymmetry": 0.5}}}, "structure": {"cell": {"a": 6.426, "c": 12.538}, "sites": [["Ag", "2a", 0, 0, 0], ["Cd", "4d", 0, 0.5, 0.25], ["Ga", "2b", 0, 0, 0.5], ["Te", "8i", 0.2396, 0.2396, 0.3823]], "relaxed_in": "r²SCAN+rVV10", "starting_structure": "a guess, made by putting other elements into another crystal's structure, and relaxing or resizing it with learned potentials"}, "ground_state": {"method": "r²SCAN+rVV10", "program": "dft", "energy_above_hull_meV_per_atom": 6, "magnetic_order": "none"}, "notes_on_the_results": {"notes": ["By Löwdin's projections, Ga's p orbital along the axis of Vzz holds 0.63 electrons, and the two across it 0.62 each on average. These counts move charge from anions to cations, so they compare only between sites with like neighbours, and to about 0.03 electron. So small an imbalance says little about the gradient."]}, "run_times": {"this_property": ["r²SCAN+rVV10 single point with electric field gradients (8 atoms, 147 k-points): 24 s on 4 vCPUs (Intel Xeon).", "r²SCAN+rVV10 single point (8 atoms, 147 k-points): 30 s on 4 vCPUs (Intel Xeon).", "Together these used 3.6 vCPU-minutes."]}}